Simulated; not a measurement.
{"formula": "Ra2YbSbO6", "space_group": "Fm-3m", "property": "band gap", "method": {"name": "HSE06, without phonons or spin–orbit coupling", "program": "dft", "known_error": "We have no test on such magnets, and in our tests on 44 magnetic insulators of 3d metals HSE06 missed the measured gap by 0.7 eV on average."}, "notes": ["Whether the gap is direct is judged in the zone of the magnetic cell, which is twice as large as the crystal's primitive cell and folds its bands.", "HSE06 with spin–orbit coupling isn't set up here for magnets.", "Spin–orbit coupling, which is left out, splits a partly filled f shell, and may change this gap markedly.", "The remaining notes are on the crystal's structure and ground state.", "Nearly all the compounds of Ra from which the hull is built are copies of like elements' compounds, so a missing competing phase is likelier than usual.", "r²SCAN binds trivalent Yb too weakly, by about 0.6 eV for each Yb atom beyond its usual error, and divalent YbCl₂ by 0.4, in our tests against measurement. It also puts Yb's filled 4f levels too high, which narrows the gap of a compound of divalent Yb or closes it.", "r²SCAN can choose the wrong magnetic order, or give one to a crystal that really has none."], "caution": "The crystal's structure or ground state is in some doubt; see the notes after the results.", "structure": {"cell": {"a": 8.472}, "sites": [["Ra", "8c", 0.25, 0.25, 0.25], ["Yb", "4a", 0, 0, 0], ["Sb", "4b", 0.5, 0.5, 0.5], ["O", "24e", 0.2628, 0, 0]], "relaxed_in": "r²SCAN", "starting_structure": "a guess, made by putting other elements into another crystal's structure, with its cell estimated from like compounds, by learned potentials and a fit to DFT's volumes"}, "values": {"band_gap_eV": 4.51, "gap_type": "indirect", "least_direct_gap_eV": 4.56, "band_gap_with_spin_orbit_eV": null}, "ground_state": {"method": "r²SCAN", "program": "dft", "energy_above_hull_meV_per_atom": 0, "band_gap_eV": 0.8, "magnetic_order": "antiferromagnetic", "kind_of_order_is_decided_in_this_method": false}, "notes_on_the_results": {"notes": ["The remaining notes are on the crystal's structure and ground state.", "The magnetic order is undecided, since the lowest states are too close to rank with confidence."]}, "run_times": {"this_property": ["HSE06 single point with band energies (20 atoms, 18 k-points, bands at 6 k-points, spin-polarised): 14 min on 32 vCPUs (Intel Xeon)."]}}